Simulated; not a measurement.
{"formula": "In2SnGeP4", "space_group": "Fmm2", "property": "relaxed structure and formation energy", "method": {"name": "r²SCAN", "program": "dft", "known_error": "On compounds other than oxides and halides in our tests, it missed measured formation enthalpies by 0.06 eV per atom and volumes by 1.6% on average. Its competing phases and elements may have used any of our builds. Put on one zero, their energies agreed within 0.13 meV per atom in nine of ten, but about one magnetic run in fifty ended in another state."}, "notes": ["A learned potential took the relaxation's first steps, and DFT finished it. No distortion of lower symmetry was looked for, except any that an order of spins or orbitals brings, so the crystal may be unstable against one.", "The values with spin–orbit coupling rest on a further run, with no atom moved. All the others leave it out.", "The hull is built from a list of measured and predicted phases of these elements, in the same method. Most of those were relaxed by a learned potential and then loosely by DFT, which in a few left the potential's cell as it was.", "The states at the Fermi level are averaged over about 0.1 eV.", "A label such as P1 counts that element's sites, in the structure's order.", "Our list of phases has no other structure of this formula, so none was compared.", "r²SCAN puts grey tin, the reference for Sn, about 0.1 eV per atom too far below white tin, the metal (against the real difference in Mehl et al., arXiv:2010.07168). So a metal's formation energy can be about 0.1 eV too high for each Sn atom, as our fit to measured intermetallics also finds, with a wide scatter. That changes its energy above the hull only where elemental Sn is a competing phase."], "structure": {"cell": {"a": 7.966, "b": 9.394, "c": 10.306}, "sites": [["In", "8b", 0.25, 0.25, 0], ["Sn", "4a", 0, 0, 0.2194], ["Ge", "4a", 0, 0, 0.7479], ["P", "8c", 0, 0.2251, 0.6531], ["P", "8d", 0.2405, 0, 0.8825]], "relaxed_in": "r²SCAN", "before_relaxation": {"source": "a calculated one from the Alexandria database", "space_group": "Fmm2", "cell": {"a": 8.039, "b": 9.471, "c": 10.38}, "sites": [["In", "8b", 0.25, 0.25, 0], ["Sn", "4a", 0, 0, 0.22], ["Ge", "4a", 0, 0, 0.7472], ["P", "8c", 0, 0.2267, 0.6532], ["P", "8d", 0.2402, 0, 0.8828]]}}, "values": {"formation_energy_eV_per_atom": -0.1, "energy_above_hull_meV_per_atom": 108, "cohesive_energy_eV_per_atom": 3.29, "band_gap_eV": 0.0, "states_at_fermi_level_per_eV_per_atom": 0.09, "unenhanced_sommerfeld_coefficient_mJ_per_K2_per_mol_of_atoms": 0.2, "density_g_per_cm3": 4.69, "volume_Å3_per_atom": 24.1, "magnetic_order": "none", "formation_energy_with_spin_orbit_eV_per_atom": -0.099, "band_gap_with_spin_orbit_eV": 0.0, "states_at_fermi_level_with_spin_orbit_per_eV_per_atom": 0.09, "dimensions_of_bonding": 3, "is_polar": true, "nearest_neighbours_Å": {"Ge–P": 2.33, "In–P": 2.55, "Sn–P": 2.66}, "neighbours": {"In": "4 P (2 at 2.55 and 2 at 2.64 Å) [InP₄ tetrahedron, angles 103 to 125°]", "Sn": "4 P (2 at 2.66 and 2 at 2.67 Å) [SnP₄, with angles of 99, 102 and 150°]", "Ge": "4 P (2 at 2.33 and 2 at 2.37 Å) [GeP₄ tetrahedron, angles 104 to 130°]", "P1": "1 Ge at 2.33 Å, 2 In at 2.55 Å and 1 Sn at 2.67 Å", "P2": "1 Ge at 2.37 Å, 2 In at 2.64 Å and 1 Sn at 2.66 Å"}, "shortest_distances_of_other_pairs_Å": {"In–Sn": 3.82, "In–In": 3.98, "Sn–Ge": 3.99}, "lowest_mixture_of_other_formulas": [{"formula": "InP", "space_group": "F-43m", "share_of_atoms": 0.5, "formation_energy_eV_per_atom": -0.378, "structure_is_from": "the Materials Project"}, {"formula": "GeP", "space_group": "C2/m", "share_of_atoms": 0.25, "formation_energy_eV_per_atom": -0.024, "structure_is_from": "the Materials Project"}, {"formula": "SnP", "space_group": "P-3", "share_of_atoms": 0.25, "formation_energy_eV_per_atom": -0.053, "structure_is_from": "our own calculations"}], "energy_above_that_mixture_meV_per_atom": 108}, "notes_on_the_results": {"notes": ["Through its 4 P, In shares corners with 4 In (In–P–In 103 to 125°), 4 Sn and 4 Ge. Through its 4 P, Sn shares corners with 8 In and 4 Ge. Through its 4 P, Ge shares corners with 8 In and 4 Sn.", "The formation energy is relative to tetragonal In, grey Sn, diamond Ge and black P (measured enthalpies usually start from red P or else from white P, which lies higher).", "No moments survive from a start with parallel spins.", "Its electrons could fill whole bands, but these overlap the next by at least 0.86 eV."]}, "run_times": {"relaxation_and_ground_state": ["The learned potential PET-MAD, first guess at the structure, which DFT may not use (8 atoms): 16 s on 4 vCPUs (AMD EPYC).", "r²SCAN single point, 4 runs (8 atoms): from 11 s (192 k-points, light settings) to 22 s (8×8×8 k-mesh) on 4 vCPUs (AMD EPYC), summing to 65 s.", "r²SCAN relaxation (8 atoms, 6×6×6 k-mesh, 6 steps): 12 s on 16 vCPUs (AMD EPYC).", "r²SCAN single point with band energies (8 atoms, 288 k-points, bands at 239 k-points): 15 s on 16 vCPUs (AMD EPYC).", "r²SCAN single point with density of states (8 atoms, 105 k-points, 840-point k-mesh for the density of states): 21 s on 4 vCPUs (AMD EPYC).", "r²SCAN+SOC single point with density of states (8 atoms, 105 k-points, 840-point k-mesh for the density of states): 24 s on 16 vCPUs (AMD EPYC).", "Together these used 20 vCPU-minutes."]}}